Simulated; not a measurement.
{"formula": "TlBr2", "space_group": "I4_1/a", "property": "spin–orbit splittings at the band edges", "method": {"name": "r²SCAN with spin–orbit coupling", "program": "dft", "known_error": "In our tests on 11 semiconductors with no atom heavier than tellurium, r²SCAN's split-off energies were typically 5% under the measured ones (in Carrier and Wei, arXiv:cond-mat/0403409), while its gaps are usually too narrow, and its spin splittings have had only one test against measurement (Sakano et al., arXiv:1205.3005)."}, "notes": ["The bands, and so the gap, were made self-consistent with spin–orbit coupling, with no atom moved.", "The crystal has an inversion, which with time reversal keeps every level twofold, so no band's spins are split.", "Coordinates of k are in the reciprocal axes of the conventional cell.", "The remaining notes are on the crystal's structure and ground state.", "The gap of a halide in r²SCAN+rVV10 is typically 25 to 35% too narrow, by our tests."], "values": {"r²SCAN_gap_without_the_coupling_eV": 1.78, "r²SCAN_gap_with_the_coupling_eV": 1.77, "valence_top_at": "near k = (0.15, 0.42, 0.01)", "conduction_bottom_at": "near k = (0.25, 0.37, 0.99)", "valence_spin_splitting_meV": 0, "valence_spin_splitting_coefficient_α_eV_Å": 0, "conduction_spin_splitting_meV": 0, "conduction_spin_splitting_coefficient_α_eV_Å": 0}, "structure": {"origin_choice": 2, "cell": {"a": 7.253, "c": 16.054}, "sites": [["Tl", "4a", 0, 0.25, 0.125], ["Tl", "4b", 0, 0.25, 0.625], ["Br", "16f", 0.1685, 0.0004, 0.2869]], "relaxed_in": "r²SCAN+rVV10", "starting_structure": "a calculated one from the Alexandria database"}, "ground_state": {"method": "r²SCAN+rVV10", "program": "dft", "energy_above_hull_meV_per_atom": 5, "magnetic_order": "none"}, "notes_on_the_results": {"notes": ["Without the coupling, neither edge is a threefold level that lies clear of the other bands, so no split-off energy is given."]}, "run_times": {"this_property": ["r²SCAN single point, 2 runs (12 atoms): 16 s (5×5×5 k-mesh) and 22 s (32 k-points) on 4 vCPUs (Intel Xeon).", "r²SCAN single point with band energies, 2 runs (12 atoms, 32 k-points): 16 s (bands at 15 k-points) and 18 s (bands at 26 k-points) on 4 vCPUs (Intel Xeon).", "r²SCAN single point with band energies, 2 runs (12 atoms, 32 k-points): 8 s (bands at 60 k-points) and 12 s (bands at 49 k-points) on 16 vCPUs (Intel Xeon).", "r²SCAN+SOC single point with band energies (12 atoms, 32 k-points, with a search for the band edges over many further k-points): 28 s on 16 vCPUs (Intel Xeon).", "Together these used 18 vCPU-minutes."]}}